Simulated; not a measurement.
{"formula": "NaTmMo2O8", "space_group": "I-4", "property": "band gap", "method": {"name": "HSE06, without phonons or spin–orbit coupling", "program": "our DFT code"}, "notes": ["Real 4f levels can lie within the gap, and absorb light below it.", "Coordinates of k are in the reciprocal axes of the conventional cell.", "The remaining notes are on the crystal's structure and ground state.", "Tm is calculated as trivalent, with its 4f electrons held in the core, so their moment and levels are left out. Its PAW file is pslibrary's, regenerated with an added f projector that was set by agreement with VASP.", "Tm's empty 4f level may really lie below the conduction band, and narrow the gap."], "structure": {"cell": {"a": 5.135, "c": 11.146}, "sites": [["Na", "2a", 0, 0, 0], ["Tm", "2c", 0, 0.5, 0.25], ["Mo", "2b", 0, 0, 0.5], ["Mo", "2d", 0, 0.5, 0.75], ["O", "8g", 0.1475, 0.2452, 0.41], ["O", "8g", 0.166, 0.7468, 0.8315]], "relaxed_in": "r²SCAN", "starting_structure": "a calculated one from the Open Quantum Materials Database"}, "values": {"band_gap_eV": 4.55, "gap_type": "direct", "valence_top_at": "Γ", "conduction_bottom_at": "Γ", "least_direct_gap_eV": 4.55}, "ground_state": {"method": "r²SCAN", "program": "our DFT code", "energy_above_hull_meV_per_atom": 0, "band_gap_eV": 3.49, "magnetic_order_without_4f_moments": "none"}, "notes_on_the_results": {"notes": ["The conduction bands are as low at a point near k = (0, 0, 0.33), to within 0.01 eV."], "on_the_method": {"known_error": "In our tests on 35 oxides of early transition metals to which it gave over 4 eV, HSE06's gap was always wider than the measured one, mostly an edge of absorption, by 1.0 eV on average."}}, "run_times": {"this_property": ["Our DFT code, HSE06 single point with band energies (12 atoms, 32 k-points, bands at 5 k-points): 44 s on 16 vCPUs (Intel Xeon)."]}}